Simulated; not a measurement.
{"material": "amorphous As₃₈Sb₂₃Te₃₉", "nominal_atomic_percent": {"As": 38.0, "Sb": 23.0, "Te": 39.0}, "how_its_cells_were_made": "A learned potential (a NEP) cooled 6 melts of about 100 atoms (starting temperature 1200 K) at 0.7 K/ps, under 0.3 GPa, and another, PET-MAD, annealed them. VASP, in r²SCAN+rVV10 without spin, then relaxed each glass's atoms and volume at 0 K. The melts were cooled under a load, which was chosen to bring six trial glasses near their measured densities. So fast a quench leaves more disorder than a real glass has, and the composition may really crystallise or unmix.", "cell": "Number 4 of 6. One cell's values scatter about the glass's.", "atoms_in_the_cell": {"As": 39, "Sb": 23, "Te": 40}, "structure": {"method": "A learned potential's quench, last relaxed in r²SCAN+rVV10 by our DFT code.", "cubic_cell_side_angstrom": 14.751, "positions_angstrom": {"As": [[3.28, 12.97, 7.44], [1.53, 13.42, 3.81], [11.6, 4.07, 14.26], [14.72, 2.65, 11.62], [7.38, 7.69, 4.74], [1.13, 13.49, 1.43], [4.58, 7.47, 12.61], [8.39, 4.21, 5.79], [5.74, 1.56, 13.69], [10.24, 12.62, 11.93], [11.35, 11.48, 0.81], [1.39, 14.37, 10.04], [14.44, 6.08, 13.46], [0.38, 6.6, 5.89], [12.25, 5.59, 12.37], [8.07, 13.75, 11.49], [1.57, 13.15, 12.24], [10.96, 7.62, 12.98], [7.89, 5.51, 3.73], [9.34, 14.61, 9.5], [9.25, 9.07, 3.9], [3.36, 12.96, 0.4], [4.59, 12.88, 5.28], [3.89, 7.42, 5.16], [8.15, 1.87, 8.58], [2.29, 1.7, 11.14], [3.35, 0.19, 4.46], [5.66, 1.81, 1.33], [2.3, 0.54, 13.33], [7.74, 2.98, 10.73], [2.27, 0.38, 6.74], [2.98, 11.35, 4.2], [1.62, 8.04, 4.27], [9.74, 8.37, 1.62], [3.57, 7.45, 8.85], [5.37, 8.07, 3.29], [11.95, 9.17, 11.27], [14.56, 1.34, 13.73], [5.52, 3.98, 13.31]], "Sb": [[5.55, 5.74, 1.94], [10.15, 5.74, 2.23], [14.17, 8.43, 7.77], [13.43, 10.58, 14.1], [11.25, 11.39, 6.18], [8.56, 6.58, 12.23], [11.84, 7.36, 9.25], [6.24, 6.54, 9.09], [9.82, 0.39, 4.38], [2.8, 6.17, 11.07], [6.11, 0.4, 7.61], [0.32, 10.89, 9.18], [0.38, 3.08, 7.82], [10.13, 10.73, 10.01], [11.94, 3.74, 5.3], [3.21, 9.8, 12.55], [8.49, 1.45, 13.31], [7.35, 8.92, 7.84], [6.4, 12.05, 10.25], [13.54, 14.7, 6.28], [2.87, 4.02, 13.92], [2.99, 2.4, 1.56], [7.05, 11.27, 0.9]], "Te": [[5.38, 11.65, 12.9], [13.76, 7.34, 0.93], [6.01, 4.85, 6.81], [3.46, 9.99, 9.73], [14.58, 2.43, 4.97], [8.84, 4.19, 14.28], [13.34, 9.66, 5.39], [11.02, 2.44, 2.87], [9.32, 4.99, 9.99], [14.54, 3.16, 0.79], [13.72, 12.92, 12.49], [11.97, 6.39, 4.23], [8.87, 14.51, 0.93], [3.67, 4.31, 3.58], [7.37, 8.33, 0.49], [4.1, 10.72, 1.72], [5.28, 14.02, 1.9], [13.72, 0.73, 10.13], [8.46, 12.91, 7.7], [11.64, 1.96, 12.78], [7.78, 9.14, 10.78], [11.01, 1.14, 6.86], [10.19, 8.46, 7.24], [0.46, 7.79, 11.53], [8.02, 11.32, 3.63], [3.93, 2.26, 7.5], [9.53, 10.85, 13.71], [4.92, 14.46, 10.14], [12.45, 13.27, 4.13], [7.35, 1.99, 4.88], [11.53, 14.04, 0.24], [5.18, 3.64, 10.7], [1.07, 6.01, 2.6], [2.19, 5.2, 7.07], [12.52, 12.33, 8.57], [4.59, 9.63, 6.35], [12.85, 4.46, 8.31], [0.36, 10.99, 1.57], [3.25, 6.75, 0.12], [1.03, 11.82, 6.61]]}}, "density": {"method": "The volume that VASP's r²SCAN+rVV10 gave after the learned potential's quench.", "known_error": "It was about 4% under the measured density in 32 chalcogenide glasses and films.", "g_per_cm3": 5.6}, "thermal_conductivity": {"method": "Calculated by the harmonic theory of Allen and Feldman, in r²SCAN+rVV10 without spin, by our plane-wave PAW DFT code. That relaxed the cell's atoms again at its volume, to 0.003 eV/Å, and found its force constants by perturbation theory, at 300 eV and Γ. They were interpolated to 4×4×4 wavevectors. The long-ranged forces of the Born charges are left out in this cell, where the filled and empty levels at that k-point, which may be a defect's, lie within 0.5 eV, and the levels there are smeared by 0.05 eV. A mode's diffusivity sums its couplings to the others by the heat flux, and we gave that sum's delta function a Gaussian's standard deviation of 0.31 meV, which is four spacings of the lower half of the modes. The modes have Bose–Einstein statistics, and the structure is frozen at every temperature. Anharmonicity, the long free paths of sound waves, any electrons' heat and a film's interfaces are left out.", "known_error": "It usually reads low, and it failed its check on changes. For about 35 chalcogenide glasses and films at room temperature, it gave a median of about 0.75 of the measured value, and 0.6 to 1.15 for eight in ten. Most bulk selenides read about 0.7, as did Ge₂Sb₂Te₅, the best-measured film, while one laboratory's films and two Te-rich glasses mostly read high. It followed the changes among bulk Ge–Ga–Se glasses, but among like tellurides it did worse than assuming none. Other temperatures are unchecked, and many such glasses soften or crystallise below 600 K.", "at_300_k_w_per_m_k": 0.142, "along_x_y_and_z_at_300_k_w_per_m_k": [0.148, 0.154, 0.126], "by_temperature_w_per_m_k": {"100 K": 0.134, "150 K": 0.139, "200 K": 0.141, "250 K": 0.142, "300 K": 0.142, "400 K": 0.143, "500 K": 0.143, "600 K": 0.143}}, "run_times": ["r²SCAN+rVV10 relaxation, perturbation theory and Allen–Feldman sums in our DFT code (102 atoms): 3,142 s on 16 vCPUs (AMD EPYC)."]}